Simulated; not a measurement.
{"formula": "Sr2Zn2AsP2", "space_group": "C2/m", "property": "elastic stiffness", "method": {"name": "r²SCAN, from the stresses under strains of about 1% with the atoms relaxed, at 0 K", "program": "dft", "known_error": "In our tests of r²SCAN on semiconductors and insulators without moments, the bulk modulus was typically 6% from the measured one (167 crystals), and the shear modulus 4%, mostly too high (57). The strained cells have tetrahedra with Blöchl's correction."}, "notes": ["The constants are the independent ones, in Voigt's notation, with x along a and y in the plane of a and b.", "The first three moduli are a polycrystal's, as Hill's means of Reuss's and Voigt's bounds, and they give the sound speeds and the Debye temperature. The hydrostatic bulk modulus is a single crystal's, in the limit of zero pressure. The minimum conductivity is Cahill's estimate of what vibrations alone would carry in the same solid fully disordered, at high temperature, and isn't the crystal's.", "An elastically stable crystal can still have unstable vibrations."], "caution": "The crystal's structure or ground state is in some doubt; see the notes after the results.", "values": {"bulk_modulus_GPa": 59.3, "shear_modulus_GPa": 40.8, "young_modulus_GPa": 99.6, "poisson_ratio": 0.22, "elastically_stable": true, "elastic_constants_GPa": {"C11": 116, "C12": 27.1, "C13": 30.6, "C22": 123, "C23": 36.6, "C33": 107, "C44": 47.7, "C55": 42.0, "C66": 33.2, "C15": -6.1, "C25": 3.4, "C35": -5.7, "C46": -3.2}, "density_g_per_cm3": 4.64, "hydrostatic_bulk_modulus_GPa": 59.1, "bulk_modulus_bounds_GPa": [59.1, 59.5], "shear_modulus_bounds_GPa": [40.3, 41.4], "universal_anisotropy_index": 0.15, "bulk_over_shear_modulus": 1.45, "young_moduli_along_x_y_z_GPa": [104, 107, 91.0], "linear_compressibilities_along_x_y_z_per_TPa": [5.92, 5.0, 6.0], "longitudinal_sound_speed_km_per_s": 4.95, "transverse_sound_speed_km_per_s": 2.97, "mean_sound_speed_km_per_s": 3.28, "debye_temperature_K": 345, "minimum_lattice_thermal_conductivity_W_per_m_K": 0.76}, "structure": {"cell": {"a": 15.97, "b": 4.178, "c": 11.759, "beta": 126.03}, "sites": [["Sr", "4i", 0.1114, 0, 0.4521], ["Sr", "4i", 0.2346, 0, 0.8399], ["Zn", "4i", 0.0891, 0, 0.1488], ["Zn", "4i", 0.4629, 0, 0.1802], ["As", "4i", 0.4256, 0, 0.3737], ["P", "4i", 0.107, 0, 0.9571], ["P", "4i", 0.3525, 0, 0.7114]], "relaxed_in": "r²SCAN", "starting_structure": "a calculated one, made by putting other elements into a structure from the Materials Project or the Crystallography Open Database and relaxing it with the learned potential PET-OMat"}, "ground_state": {"method": "r²SCAN", "program": "dft", "energy_above_hull_meV_per_atom": 13, "magnetic_order": "none"}, "notes_on_the_results": {"notes": ["The remaining notes are on the crystal's structure and ground state.", "In r²SCAN, a gap as narrow as this crystal's is often half the real one, or less."]}, "run_times": {"this_property": ["r²SCAN relaxation in a fixed cell for the elastic constants, 8 runs (14 atoms, 13×13×13 k-mesh): from 72 s (5 steps) to 6.5 min (6 steps) on 16 vCPUs, summing to 26 min."]}}